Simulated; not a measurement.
{"formula": "Hf2Ti4In2C", "space_group": "Immm", "property": "magnetic ground state among collinear orders", "method": {"name": "r²SCAN", "program": "dft", "known_error": "On metals with no moment on V to Ni or in an f shell in our tests, it told rightly whether a magnet has a net moment or is an antiferromagnet in 4 of 7, gave moments to 7 of 18 that have no magnetic order, and made weak magnets' moments several times too large. Its competing phases and elements may have used any of our builds. Put on one zero, their energies agreed within 0.13 meV per atom in nine of ten, but about one magnetic run in fifty ended in another state."}, "notes": ["The moments are spins alone, and a site's is that within a sphere whose radius is about 0.4 of its atom's shortest bond.", "The values with spin–orbit coupling rest on a further run, with no atom moved and the spins started along c. All the others leave it out."], "caution": "Some of these results are doubtful; see the notes after them.", "structure": {"cell": {"a": 6.238, "b": 6.254, "c": 8.153}, "sites": [["Hf", "4i", 0, 0, 0.2773], ["Ti", "8n", 0.2242, 0.2521, 0], ["In", "4j", 0.5, 0, 0.2366], ["C", "2a", 0, 0, 0]], "relaxed_in": "r²SCAN", "starting_structure": "a calculated one from the Alexandria database"}, "values": {"magnetic_order": "antiferromagnetic", "kind_of_order_is_decided_in_this_method": true, "net_moment_μB_per_formula_unit": 0.0, "site_moments_μB": {"Ti": [0.34, -0.34]}, "with_spin_orbit": {"sizes_of_spin_moments_μB": {"Ti": 0.34}}, "without_it_on_the_same_k_points": {"sizes_of_spin_moments_μB": {"Ti": 0.33}}, "list_of_orders": [{"order": "the ground state's order (spins opposed in half of the Ti–Ti pairs at 2.98 Å)", "energy_meV_per_magnetic_atom": -9.4}, {"order": "no moments", "energy_meV_per_magnetic_atom": 0}]}, "ground_state": {"method": "r²SCAN", "program": "dft", "energy_above_hull_meV_per_atom": 62}, "notes_on_the_results": {"notes": ["By their coarse meshes of k-points, the list's energies can be several meV off.", "The crystal's relaxation began in space group I4/mmm with 9 atoms in the primitive cell, and didn't keep that symmetry.", "Spins are parallel out to 2.80 Å, and opposed in all of the Ti–Ti pairs at 3.10 Å and in all at 3.15 Å. The spins form alternating (011) layers, 2.5 Å apart. In the usual tetragonal axes of the undistorted crystal, they are (101) layers. DFT often gives a metal weak moments that the real one lacks, so this one's may not be real.", "This is the lowest state found from nine collinear starts. The list's distances and energies, per Ti, are from rougher runs with fewer k-points, on the structure to which parallel spins first relaxed. With the two compared states relaxed and with the full k-points, this state lies 6.7 meV per Ti below the state without moments.", "The state without moments gains 12.4 meV per Ti by a distortion that changes the crystal's symmetry, to which an opposed order led, and the comparison allows for that."]}}